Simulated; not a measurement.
{"formula": "K2PbP4O12", "space_group": "I-4", "property": "lattice thermal conductivity", "of": {"temperature_K": 600}, "method": {"name": "the phonons' Boltzmann equation with three-phonon, four-phonon and isotope scattering, and wave-like tunnelling between branches, on forces from r²SCAN", "program": "The DFT code, phono3py 4.13 and FourPhonon 1.3, with our own scripts for the force constants", "known_error": "In our tests near 300 K, some in PBEsol, crystals that were too anharmonic for this method or had imaginary modes came out at 0.3 to 4 times the measured value."}, "notes": ["The crystal is taken as perfectly ordered, and any mixing of its elements on one kind of site, as in a solid solution, would usually lower the conductivity, and greatly if their masses differ widely.", "Wavevectors q are in the reciprocal axes of the conventional cell.", "The vibrations are calculated without spin–orbit coupling, which can shift them with such heavy atoms.", "The remaining notes are on the crystal's structure and ground state.", "The gap in r²SCAN is typically 20 to 30% too narrow, by our tests.", "With spin–orbit coupling a gap in r²SCAN is usually too narrow, so it needn't be nearer the real one than the gap without."], "caution": "Some of these results are doubtful; see the notes after them.", "structure": {"cell": {"a": 7.423, "c": 10.276}, "sites": [["K", "4e", 0, 0, 0.1729], ["Pb", "2c", 0, 0.5, 0.25], ["P", "8g", 0.1577, 0.2214, 0.5351], ["O", "8g", 0.0557, 0.8019, 0.562], ["O", "8g", 0.1105, 0.6959, 0.0381], ["O", "8g", 0.1919, 0.7578, 0.3348]], "relaxed_in": "r²SCAN", "starting_structure": "a calculated one from the Materials Cloud three-dimensional crystals database, as copied in the data set Massive Atomic Diversity"}, "values": {"conductivity_W_per_m_K": null}, "ground_state": {"method": "r²SCAN", "program": "dft", "energy_above_hull_meV_per_atom": 0, "magnetic_order": "none"}, "notes_on_the_results": {"notes": ["The conductivity isn't settled, since the calculation gives its phonons a mean width of 12.0% of their frequencies, which is too wide for the method, whose limit is 8%. That width may be the method's error, since the crystal has stiff bonds, with phonons up to 1318 cm⁻¹, and where such bonds swing, as in a molecular ion, this method can overstate four-phonon scattering. Without four-phonon scattering, whose calculated rates are unsure once they are so high, the mean width would be 5.9%. The fitted force constants give no imaginary phonon.", "The solution itself came to 0.60 W/(m K), as a mean over directions. That and the figures below may be far off, and count as no values. In our tests, crystals that were too anharmonic mostly came out at 0.4 to 0.9 times their measured conductivities, but CuI at 4 times. The force constants were fitted to the forces in 74 randomly displaced supercells, with Born charges found by perturbation theory with r²SCAN.", "By direction, the solution came to 0.62 W/(m K) in the plane of a and b, and 0.57 along c.", "The heat capacity is 2.40 MJ/(m³ K). In displacements as large as classical thermal motion's, the cubic forces are 19% of the harmonic ones. The strongest bonds set that figure, which says little of a loosely held atom. Over all the modes, most of which carry little heat, the phonons' widths are on average 12.0% of their frequencies, and would be 5.9% without four-phonon scattering. Four-phonon collisions make 29% of the scattering of those that carry the heat.", "Half of the heat is carried by phonons below 39 cm⁻¹, and nine tenths below 516, in a spectrum that reaches 1318 and whose widest gap runs from 1149 to 1240. Half is carried by free paths of over 2.0 nm, in modes that hold 0.73% of the heat capacity. Half is carried by phonons that are faster than 2.1 km/s, and half by those that live longer than 1.0 ps. These medians follow whichever modes still carry the heat, so more scattering can raise them.", "By frequency, in steps of 100 cm⁻¹ from zero, the shares of the heat are 73, 6, 1, 3, 2, 9, 0, 1, 0 and 4%, with 2% above 1000. By branch, counted from the lowest at each wavevector, the first 6 carry 15, 29, 23, 1, 1 and 1%, and the other 51 together 29%.", "These are the 8 modes with the largest shares of the heat on this mesh of 490 wavevectors, each with its number of equivalent wavevectors, its frequency, speed and lifetime, and their joint share: branch 3 at q = (1/7, 0, 0), ×4, 27 cm⁻¹, 3.9 km/s, 4.0 ps, 7.0%; branch 2 at q = (1/7, 0, 1/5), ×8, 23 cm⁻¹, 2.3 km/s, 5.7 ps, 6.0%; branch 3 at q = (1/7, 0, 1/5), ×8, 36 cm⁻¹, 3.6 km/s, 1.7 ps, 4.1%; branch 3 at q = (0, 0, 1/5), ×2, 27 cm⁻¹, 4.0 km/s, 3.9 ps, 3.5%; branch 2 at q = (1/7, 0, 0), ×4, 16 cm⁻¹, 2.4 km/s, 4.5 ps, 3.0%; branch 2 at q = (1/7, 1/7, 1/5), ×8, 29 cm⁻¹, 2.5 km/s, 2.7 ps, 2.9%; branch 2 at q = (1/7, 1/7, 0), ×4, 23 cm⁻¹, 2.4 km/s, 3.5 ps, 1.9%; branch 3 at q = (1/7, 1/7, 1/5), ×8, 41 cm⁻¹, 3.1 km/s, 1.1 ps, 1.9%. The modes nearest Γ also stand for the longer waves that the mesh misses, so their shares, and those of the lowest frequencies, depend on the mesh. The four-phonon rates are sampled at random, so the lifetime and share of a mode that is scattered mostly that way can be far off.", "It would be 18% higher without four-phonon scattering, the same with one isotope of each element, and the same by relaxation times, which treat every collision as resisting the flow. Tunnelling between modes gives 68% of it, or 0.41 W/(m K), which is left out of the shares of the heat above. Our own correction for the longest sound waves, which phono3py's mesh samples poorly, gives 5% of the conductivity. In grains of 100 nm, whose walls scatter every phonon, it is 0.59 W/(m K), or 98% as much. That includes 0.41 W/(m K) of tunnelling, which was calculated again with the walls' scattering added to the modes' widths. Of the heat in those grains, tunnelling aside, half is carried below 40 cm⁻¹ and nine tenths below 519, and the lowest three branches carry 66%. With tunnelling, the conductivity within such a grain is 0.61 W/(m K) along a, 0.61 along b and 0.56 along c. Tunnelling isn't calculated again for the mean values without four-phonon scattering and with one isotope of each element, but is held at 0.41 W/(m K).", "By the fitted force constants, the lowest optical mode at Γ is 63 cm⁻¹, moving the atoms mostly perpendicular to c, with 73% of its kinetic energy on K and 16% on Pb; and the lowest mode of the waves that double the cell, at q = (1/2, 0, 1/2), is 43 cm⁻¹, moving the atoms mostly perpendicular to c, with 54% of its kinetic energy on Pb, 24% on O and 15% on P. A mode can be low because its atoms are heavy, so these shares needn't show which atom is held most loosely.", "At 600 K its phonons are strongly damped. Heat then also shifts their frequencies, which is left out, and can change the value by a third or more. The widths and the four-phonon share may be too high, and the conductivity too low, since the crystal has stiff bonds, with phonons up to 1318 cm⁻¹, and where such bonds swing, as in a molecular ion, this method can overstate four-phonon scattering.", "A separate calculation of its harmonic spectrum, by frozen waves, found no imaginary mode at its own wavevectors.", "The remaining notes are on the crystal's structure and ground state.", "Learned potentials relaxed some other structures of this formula and put them higher, and DFT didn't calculate them, so one may still be lower."]}, "run_times": {"this_property": ["Drawing of randomly displaced supercells: 2 s on 4 vCPUs (AMD EPYC).", "r²SCAN single point, 54 runs: from 7 s (95 atoms, 2 k-points) to 28 s (95 atoms, 9 k-points) on 16 vCPUs (AMD EPYC), summing to 10 min.", "r²SCAN single point, 24 runs: from 15 s to 21 s (both of those: 57 atoms, 4 k-points) on 4 vCPUs, summing to 7.1 min.", "r²SCAN DFPT permittivity and Born charges with their ground state (19 atoms, 3×3×3 k-mesh, further k-points of its own for the field's response): 10 s on 16 vCPUs (AMD EPYC).", "phono3py and FourPhonon, phonon Boltzmann transport with three-phonon scattering and randomly sampled four-phonon processes, after a fit of force constants to given forces (19 atoms, 490 three-phonon q-points): 6.3 min on 16 vCPUs (Intel Xeon).", "Together these used 4.9 vCPU-hours."]}}